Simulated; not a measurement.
{"material": "amorphous SiO₂/largely crystalline HfO₂ with an oxide layer of Bi", "family": "dipole layers between amorphous silica and largely crystalline hafnia", "design": {"dopant": "Bi", "codopant": null, "share": 50}, "added_cations_1e14_per_cm2": {"Bi": 7.26}, "method": "Learned potentials made this structure. NEP89 quenched the two films, and PET-MAD relaxed them, and then, with every mass set to 25 u, melted the middle of the stack at 5000 K, held it at 3200 K for 4.5 ps, cooled it to 1400 K in 9 ps and then to 100 K, and relaxed it. r²SCAN at 500 eV (PAW, Γ point, dipole correction) then relaxed it for up to 12 steps, towards 0.12 eV/Å. Atoms tagged 0 stayed where the potentials put them, and those tagged 2 moved as one body. The undoped stacks' and crystalline oxides' values were calculated beforehand in the DFT code, with the same PAW files. A threshold shift is the vacuum step of a blank, which is the same stack with a layer of HfO₂, less this stack's.", "check_against_measurements": "This method missed its check: for six elements, differences between mean shifts were 0.32 V off, where 0.25 was allowed and predicting no change gives 0.44. That supports a large change's direction, and not its size. The other quantities are unchecked. No measured shift was compared for Bi.", "limits": "There is no silicon channel, gate metal or fixed charge, and the layer was put at the interface by hand. The potentials have no explicit long-range electrostatics. PET-MAD's energies favour large dipoles more than r²SCAN's do, so it probably exaggerates differences between layers. The slab's free faces can set its gap. The melt's height is fixed by an assumed volume for each oxide, which the added thickness mostly repeats.", "note": "This is one small glass. Its step scatters from glass to glass by 0.6 to 1.2 V, depending on the layer, so only the mean of many is a prediction. A state's shares are as the DFT code divides it among the atoms, and another division would give other shares.", "zero_of_the_shifts": "The blank only adds HfO₂ to HfO₂, which should shift nothing, yet its vacuum step lies 0.26 ± 0.05 V from that of the stack with no layer, for an unknown cause. So the zero of these shifts is unsure by about that much, and those from the blank were mostly more negative than the measured ones.", "threshold_shift_of_all_cells_V": {"mean": -0.673, "standard_error": 0.064, "cells": 128, "mean_from_the_stack_with_no_layer": -0.408}, "r2SCAN": {"vacuum_step_hafnia_less_silica_eV": -2.148, "slab_gap_eV": 2.761, "highest_filled_state_shares": {"O": 0.95, "Si": 0.05, "Hf": 0.0, "Bi": 0.0}, "lowest_empty_state_shares": {"O": 0.46, "Si": 0.0, "Hf": 0.04, "Bi": 0.5}, "threshold_shift_V": 1.381, "largest_force_left_eV_per_angstrom": 0.494, "dopants": {"Bi": {"effective_coordination_number": 3.89, "oxygen_bond_angstrom": 2.202, "share_of_its_oxygens_on_Si": 0.2, "share_of_its_oxygens_on_Hf": 0.72}}, "Si_O_Si_bridges": 46, "oxygens_on_one_Si": 5, "O_O_bonds": 0}, "structure_from_the_learned_potentials": {"cell_angstrom": [10.5, 10.5, 30.0], "elements": "O Si Si O O Si Si O O Si O O O O O O Si Si O O O O O Si O O O O O Si O O Si Si Si O O O O O Si O Si O O Si O Si O O O O O O Si Si Si O Si O Si O O O O O Si Si Si O O O O O Hf O O O O O Hf O Hf O Hf O O O O Hf O O O O O Hf O Hf Hf O Hf O O Hf Hf O O O O Hf O O Hf O O Hf Hf O Hf Hf O Hf Hf O O O Hf O O O O Hf O Hf O O Hf Hf O O O O O O O O Bi Bi Bi O O O Bi O Bi Bi Bi O O O O O Bi O", "tags": "10001001011011011111001100001111101001110010110010011001110010110010011122221221212122121122222112222121121211221221121211111121211221122211111111111111111111111111", "positions_angstrom": [[0.898, 3.809, 10.826], [0.858, 0.258, 6.715], [0.683, 7.931, 6.367], [0.767, 7.976, 7.997], [7.807, 2.049, 13.047], [5.648, 7.048, 6.622], [1.409, 3.101, 6.78], [4.517, 5.984, 12.813], [6.904, 7.275, 5.569], [3.07, 0.589, 11.612], [9.031, 10.427, 12.034], [8.52, 2.298, 8.242], [3.757, 1.249, 12.941], [6.465, 10.395, 12.214], [2.857, 6.079, 8.087], [1.902, 10.102, 12.042], [3.19, 6.656, 13.549], [7.703, 0.906, 11.966], [8.326, 8.003, 11.212], [2.14, 8.882, 10.018], [10.346, 3.455, 6.522], [1.143, 9.414, 5.833], [2.221, 3.3, 14.391], [9.547, 9.066, 11.312], [4.306, 6.373, 5.966], [8.108, 4.556, 7.021], [7.948, 8.412, 7.654], [8.141, 2.042, 5.769], [6.393, 9.393, 9.662], [7.909, 2.768, 9.685], [9.496, 5.7, 11.603], [2.074, 6.653, 10.776], [5.343, 6.605, 11.531], [8.178, 8.204, 6.033], [5.636, 9.592, 11.08], [1.36, 10.481, 8.238], [1.685, 6.778, 5.839], [2.591, 1.848, 10.651], [4.26, 10.344, 10.782], [2.864, 8.019, 12.792], [8.206, 0.493, 6.323], [6.148, 6.028, 7.77], [10.063, 4.19, 11.613], [6.993, 0.261, 7.418], [1.945, 5.622, 13.371], [1.856, 8.384, 11.559], [1.627, 2.932, 8.367], [8.802, 3.104, 6.846], [10.0, 9.474, 9.818], [5.395, 8.51, 7.351], [6.852, 3.969, 9.272], [8.952, 3.348, 10.793], [4.606, 6.415, 10.121], [9.749, 0.4, 6.837], [2.838, 5.842, 6.493], [2.063, 3.176, 9.901], [8.246, 6.427, 10.89], [6.819, 5.923, 11.517], [6.639, 9.308, 8.086], [1.596, 1.596, 6.147], [1.116, 4.484, 14.189], [2.412, 4.269, 6.207], [5.468, 8.175, 11.838], [7.348, 1.476, 10.457], [9.667, 7.594, 5.844], [8.064, 9.692, 5.328], [3.075, 5.961, 9.724], [0.899, 9.18, 9.088], [7.376, 5.182, 8.338], [8.315, 6.09, 9.302], [10.376, 3.958, 13.23], [3.194, 4.326, 9.964], [4.543, 6.527, 22.861], [4.213, 8.276, 24.671], [3.065, 10.027, 24.246], [7.022, 4.777, 24.625], [8.476, 1.245, 20.805], [9.466, 8.28, 24.669], [7.065, 10.03, 22.666], [9.544, 0.827, 16.985], [0.401, 1.277, 23.139], [3.482, 9.866, 19.329], [5.658, 4.776, 23.147], [8.4, 8.194, 20.676], [3.068, 3.026, 24.243], [1.77, 4.782, 24.622], [0.644, 5.136, 15.621], [7.071, 6.521, 22.664], [5.75, 3.047, 19.343], [7.31, 10.01, 20.569], [4.541, 3.027, 22.852], [4.539, 10.03, 22.861], [9.792, 6.53, 22.856], [1.768, 1.277, 24.612], [9.466, 4.782, 24.672], [1.884, 10.179, 20.551], [5.831, 6.408, 19.116], [8.321, 6.527, 24.249], [5.656, 1.279, 23.15], [9.464, 1.273, 24.667], [8.319, 3.028, 24.254], [3.073, 1.397, 20.756], [1.815, 3.031, 22.659], [1.826, 3.072, 20.45], [4.601, 4.72, 19.446], [7.071, 3.028, 22.667], [0.592, 1.292, 20.986], [9.791, 3.031, 22.863], [3.448, 6.978, 15.104], [9.856, 1.217, 19.179], [9.785, 10.027, 22.85], [7.024, 8.277, 24.617], [6.549, 6.149, 17.092], [1.815, 10.024, 22.658], [1.82, 6.526, 22.659], [7.318, 2.937, 20.56], [4.777, 8.344, 19.136], [4.21, 1.282, 24.671], [7.277, 0.891, 17.338], [3.068, 6.526, 24.247], [4.868, 4.862, 17.334], [4.589, 1.29, 19.406], [1.715, 6.353, 20.482], [7.358, 1.975, 15.765], [0.594, 4.735, 21.041], [0.699, 10.196, 18.969], [0.406, 4.781, 23.144], [5.941, 4.834, 21.068], [1.772, 8.279, 24.616], [0.454, 2.906, 18.94], [0.966, 8.262, 20.91], [8.319, 10.026, 24.248], [7.022, 1.281, 24.626], [7.324, 6.464, 20.498], [5.839, 8.328, 20.916], [4.212, 4.773, 24.666], [0.405, 8.281, 23.141], [5.654, 8.278, 23.147], [3.312, 6.995, 19.389], [5.897, 1.201, 21.032], [0.703, 6.213, 18.665], [8.459, 10.113, 18.849], [6.015, 10.227, 18.959], [5.15, 1.426, 17.323], [7.471, 9.686, 16.109], [6.675, 6.941, 15.269], [1.586, 6.833, 16.597], [3.993, 3.048, 16.509], [3.833, 3.302, 12.945], [8.168, 6.673, 18.386], [8.176, 2.404, 18.596], [10.448, 8.293, 16.471], [9.792, 8.296, 18.855], [8.353, 4.689, 20.164], [7.381, 3.562, 14.521], [9.53, 9.972, 15.453], [5.63, 8.681, 15.242], [3.06, 4.754, 20.696], [5.265, 8.068, 17.22], [5.175, 3.389, 14.614], [7.702, 4.637, 16.64], [0.262, 8.261, 12.011], [9.37, 4.536, 18.181], [3.316, 3.029, 18.831]]}, "structure_after_r2SCAN": {"cell_angstrom": [10.5, 10.5, 30.0], "elements": "O Si Si O O Si Si O O Si O O O O O O Si Si O O O O O Si O O O O O Si O O Si Si Si O O O O O Si O Si O O Si O Si O O O O O O Si Si Si O Si O Si O O O O O Si Si Si O O O O O Hf O O O O O Hf O Hf O Hf O O O O Hf O O O O O Hf O Hf Hf O Hf O O Hf Hf O O O O Hf O O Hf O O Hf Hf O Hf Hf O Hf Hf O O O Hf O O O O Hf O Hf O O Hf Hf O O O O O O O O Bi Bi Bi O O O Bi O Bi Bi Bi O O O O O Bi O", "tags": "10001001011011011111001100001111101001110010110010011001110010110010011122221221212122121122222112222121121211221221121211111121211221122211111111111111111111111111", "positions_angstrom": [[0.846, 3.921, 10.672], [0.858, 0.258, 6.715], [0.683, 7.931, 6.367], [0.767, 7.976, 7.997], [7.47, 2.062, 12.846], [5.648, 7.048, 6.622], [1.409, 3.101, 6.78], [4.373, 5.866, 12.629], [6.904, 7.275, 5.569], [3.043, 0.583, 11.596], [8.954, 10.419, 11.999], [8.52, 2.298, 8.242], [3.801, 1.157, 12.924], [6.395, 10.305, 12.156], [2.857, 6.079, 8.087], [1.887, 10.092, 12.042], [3.14, 6.57, 13.485], [7.592, 0.836, 11.859], [8.316, 7.952, 11.245], [2.111, 8.843, 10.038], [10.346, 3.455, 6.522], [1.143, 9.414, 5.833], [2.588, 3.35, 14.1], [9.513, 9.048, 11.303], [4.306, 6.373, 5.966], [8.108, 4.556, 7.021], [7.948, 8.412, 7.654], [8.141, 2.042, 5.769], [6.365, 9.33, 9.658], [7.886, 2.74, 9.669], [9.4, 5.584, 11.7], [2.125, 6.634, 10.827], [5.282, 6.56, 11.439], [8.178, 8.204, 6.033], [5.545, 9.531, 11.035], [1.36, 10.481, 8.238], [1.685, 6.778, 5.839], [2.546, 1.888, 10.71], [4.199, 10.331, 10.713], [2.784, 8.005, 12.882], [8.206, 0.493, 6.323], [6.148, 6.028, 7.77], [10.057, 4.109, 11.581], [6.993, 0.261, 7.418], [1.776, 5.706, 13.535], [1.833, 8.371, 11.591], [1.627, 2.932, 8.367], [8.802, 3.104, 6.846], [9.99, 9.454, 9.818], [5.395, 8.51, 7.351], [6.852, 3.969, 9.272], [8.946, 3.224, 10.807], [4.618, 6.416, 9.998], [9.749, 0.4, 6.837], [2.838, 5.842, 6.493], [2.056, 3.198, 9.895], [8.22, 6.373, 10.923], [6.762, 5.904, 11.509], [6.639, 9.308, 8.086], [1.596, 1.596, 6.147], [1.265, 4.278, 14.079], [2.412, 4.269, 6.207], [5.34, 8.121, 11.809], [7.271, 1.416, 10.351], [9.667, 7.594, 5.844], [8.064, 9.692, 5.328], [3.072, 5.946, 9.711], [0.899, 9.18, 9.088], [7.376, 5.182, 8.338], [8.323, 6.061, 9.331], [10.524, 3.738, 13.131], [3.22, 4.315, 9.98], [4.605, 5.771, 22.85], [4.275, 7.521, 24.661], [3.126, 9.271, 24.235], [7.084, 4.021, 24.614], [8.537, 0.501, 20.812], [9.528, 7.524, 24.658], [7.126, 9.274, 22.655], [9.699, 0.16, 17.016], [0.462, 0.521, 23.128], [3.548, 9.13, 19.311], [5.719, 4.02, 23.136], [8.443, 7.463, 20.693], [3.129, 2.271, 24.232], [1.831, 4.027, 24.611], [0.76, 4.55, 15.614], [7.132, 5.765, 22.653], [5.813, 2.314, 19.331], [7.364, 9.279, 20.554], [4.602, 2.271, 22.842], [4.601, 9.274, 22.85], [9.854, 5.775, 22.845], [1.83, 0.521, 24.601], [9.527, 4.027, 24.661], [1.959, 9.423, 20.537], [5.873, 5.676, 19.133], [8.382, 5.772, 24.238], [5.717, 0.523, 23.14], [9.525, 0.517, 24.656], [8.381, 2.272, 24.243], [3.153, 0.65, 20.731], [1.877, 2.275, 22.648], [1.907, 2.32, 20.436], [4.647, 3.976, 19.442], [7.132, 2.272, 22.657], [0.669, 0.533, 20.981], [9.853, 2.275, 22.853], [3.703, 6.741, 15.0], [9.944, 0.466, 19.175], [9.847, 9.271, 22.84], [7.086, 7.521, 24.607], [6.57, 5.446, 17.129], [1.877, 9.268, 22.648], [1.881, 5.771, 22.648], [7.37, 2.19, 20.554], [4.848, 7.621, 19.117], [4.271, 0.526, 24.66], [7.396, 0.199, 17.258], [3.129, 5.77, 24.236], [4.828, 4.188, 17.34], [4.658, 0.558, 19.364], [1.792, 5.615, 20.482], [7.612, 1.205, 15.618], [0.662, 3.996, 21.018], [0.78, 9.441, 18.965], [0.468, 4.025, 23.134], [6.005, 4.085, 21.061], [1.834, 7.523, 24.605], [0.518, 2.168, 18.95], [1.042, 7.51, 20.92], [8.38, 9.271, 24.237], [7.083, 0.526, 24.616], [7.371, 5.733, 20.502], [5.89, 7.594, 20.907], [4.274, 4.017, 24.655], [0.466, 7.525, 23.13], [5.715, 7.522, 23.136], [3.38, 6.273, 19.406], [5.952, 0.46, 21.011], [0.821, 5.494, 18.622], [8.534, 9.376, 18.843], [6.074, 9.5, 18.928], [5.305, 0.784, 17.258], [7.682, 8.973, 16.151], [6.729, 6.117, 15.27], [1.682, 6.166, 16.685], [4.111, 2.377, 16.415], [4.36, 3.109, 12.891], [8.212, 5.965, 18.4], [8.254, 1.669, 18.603], [10.535, 7.557, 16.512], [9.808, 7.556, 18.829], [8.417, 3.949, 20.171], [7.636, 3.031, 14.7], [9.68, 9.282, 15.482], [5.677, 7.884, 15.173], [3.128, 4.006, 20.705], [5.351, 7.348, 17.206], [5.429, 2.983, 14.753], [7.624, 3.823, 16.886], [0.23, 8.257, 12.02], [9.425, 3.778, 18.218], [3.38, 2.289, 18.807]]}, "run_times": ["melt and quench of 2 cells with the learned potential PET-MAD, 64 runs (164 atoms): 2,056 to 6,137 s each on 4 vCPUs (AMD EPYC, Intel Xeon).", "r²SCAN relaxation, 128 runs (164 atoms): 102 to 1,683 s each on 16 vCPUs (AMD EPYC, Intel Xeon).", "HSE06 single point, 4 runs (164 atoms): 392 to 1,036 s each on 16 vCPUs (AMD EPYC, Intel Xeon)."]}